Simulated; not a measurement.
{"formula": "C8H20NiO8", "space_group": "P-1", "property": "orbital make-up of the electronic states", "method": {"name": "r²SCAN+rVV10, with Löwdin's projections of the states", "program": "our DFT code", "known_error": "In our tests on 61 crystals, our DFT code and VASP agreed within 0.05 eV on a centre and 1 point on a share nine times in ten, but another choice of orbitals often changes a share by 10 to 60% of itself, and typically moves a centre by 0.1 eV, or by 0.3 for an early metal's d and 0.7 for a metal's p."}, "notes": ["Our DFT code projects the states on free atoms' orbitals, made orthogonal by Löwdin's method, and our own script averages over energy, so counts and shares are approximate.", "A shell's centre is the mean energy of the middle 80% of its filled states, over all its element's atoms, and its marks are the means around their 10% and 90% points. Its count includes its share of the bonds, so a formally empty shell has one too.", "What a shell has below the lowest energy that is counted, as in the 2s bands of N, O and F, is left out, so its count can be short.", "Energies are from the valence-band top, and states are counted down to −12 eV. A shell may have gaps between its marks, so its centre is a mean and needn't be a level. Weight in a distant band can pull a mark far out, and the centre too.", "The shares of the highest filled and the lowest empty state are means over any states that are degenerate with them. Those within 0.3 eV can differ, since a flatter band nearby can outweigh that state.", "The rest of the states lies in shells that aren't named, such as most elements' outer s, or in no orbital, as between the atoms. Most metals' empty p shells aren't projected on, so their neighbours' counts and shares take in part of that weight.", "The remaining notes are on the crystal's structure and ground state.", "Without a U, the gap in r²SCAN+rVV10 of a compound with moments on an open d shell can be several times too narrow.", "r²SCAN+rVV10 can choose the wrong magnetic order, or give one to a crystal that really has none."], "structure": {"cell": {"a": 4.779, "b": 6.197, "c": 10.317, "alpha": 74.31, "beta": 85.83, "gamma": 77.16}, "sites": [["Ni", "1a", 0, 0, 0], ["H", "2i", 0.0761, 0.513, 0.3861], ["H", "2i", 0.177, 0.3263, 0.8189], ["H", "2i", 0.2259, 0.0945, 0.4013], ["H", "2i", 0.2543, 0.6479, 0.951], ["H", "2i", 0.2936, 0.6944, 0.5438], ["H", "2i", 0.4217, 0.0994, 0.8351], ["H", "2i", 0.3636, 0.5663, 0.2755], ["H", "2i", 0.4127, 0.2726, 0.5673], ["H", "2i", 0.4955, 0.7558, 0.9858], ["H", "2i", 0.4706, 0.8599, 0.6989], ["C", "2i", 0.1338, 0.2437, 0.1977], ["C", "2i", 0.2965, 0.4391, 0.3608], ["C", "2i", 0.3073, 0.2201, 0.3189], ["C", "2i", 0.4903, 0.3922, 0.4805], ["O", "2i", 0.0961, 0.6096, 0.8272], ["O", "2i", 0.2138, 0.159, 0.8325], ["O", "2i", 0.2312, 0.103, 0.1255], ["O", "2i", 0.3161, 0.7112, 0.0212]], "relaxed_in": "r²SCAN+rVV10", "starting_structure": "a measured one from the Crystallography Open Database"}, "values": {"filled_shells": {"Ni 3d": {"electrons_per_atom": 8.3, "centre_eV": -1.0, "lower_mark_eV": -4.1, "upper_mark_eV": -0.1}, "H 1s": {"electrons_per_atom": 0.6, "centre_eV": -5.51, "lower_mark_eV": -9.4, "upper_mark_eV": -2.2}, "C 2p": {"electrons_per_atom": 2.8, "centre_eV": -4.69, "lower_mark_eV": -8.5, "upper_mark_eV": -2.1}, "O 2p": {"electrons_per_atom": 4.9, "centre_eV": -4.29, "lower_mark_eV": -8.3, "upper_mark_eV": -1.3}}, "shares_within_0.3_eV_of_the_valence_band_top_percent": {"Ni 3d": 72, "O 2p": 24, "C 2p": 2, "H 1s": 1, "the rest": 2}, "shares_within_0.3_eV_of_the_conduction_band_bottom_percent": {"Ni 3d": 82, "O 2p": 12, "C 2p": 2, "H 1s": 1, "the rest": 4}, "shares_of_the_highest_filled_state_percent": {"Ni 3d": 83, "O 2p": 15, "C 2p": 1, "the rest": 1}, "shares_of_the_lowest_empty_state_percent": {"Ni 3d": 81, "O 2p": 11, "C 2p": 3, "H 1s": 1, "the rest": 4}}, "ground_state": {"method": "r²SCAN+rVV10", "program": "our DFT code", "energy_above_hull_meV_per_atom": 55, "magnetic_order": "antiferromagnetic"}, "notes_on_the_results": {"notes": ["The remaining notes are on the crystal's structure and ground state.", "Its volume ends 7% smaller than in the measured structure from which it began. The calculation leaves out thermal and zero-point expansion."]}, "run_times": {"this_property": ["Our DFT code, r²SCAN+rVV10 single point with density of states (74 atoms, 54 k-points, 360-point k-mesh for the density of states, spin-polarised): 3.3 min on 16 vCPUs (AMD EPYC)."]}}